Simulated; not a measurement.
{"formula": "Ni14CuGe", "space_group": "Amm2", "property": "plasma frequency and Fermi velocity", "method": {"name": "r²SCAN", "program": "The DFT code and BoltzTraP2 26.3.1", "known_error": "In our tests on 28 metals, its plasma frequencies missed the measured ones by 13% in the median and were mostly too high, most of all in the magnets Fe and FeSn, at 1.7 and 2.6 times the measured."}, "notes": ["BoltzTraP2 interpolated the bands from 3726 irreducible k-points. The sums over the Fermi surface are at 300 K, without spin–orbit coupling. The plasma frequency is Drude's, unscreened. All electrons are taken to have one mean free path λ, which isn't calculated. Correlations that make electrons heavier are left out.", "These are the figures of the magnetic order that is given, and can change much with that order.", "The remaining notes are on the crystal's structure and ground state.", "r²SCAN can give a metal moments that are too large, or that the real one lacks, and can choose the wrong order."], "values": {"plasma_frequency_eV": 4.24, "rms_fermi_velocity_1e5_m_per_s": 2.67, "resistivity_times_mean_free_path_1e-16_ohm_m2": 9.82, "lowest_plasma_frequency_eV": 4.1, "highest_plasma_frequency_eV": 4.43, "resistivity_times_mean_free_path_along_best_axis_1e-16_ohm_m2": 7.97, "resistivity_times_mean_free_path_along_worst_axis_1e-16_ohm_m2": 11.6, "spin_polarisation_of_current_percent": 46}, "structure": {"cell": {"a": 8.113, "b": 4.958, "c": 8.538}, "sites": [["Ni", "2a", 0, 0, 0], ["Ni", "2a", 0, 0, 0.5004], ["Ni", "4c", 0.2465, 0, 0.1671], ["Ni", "4c", 0.2487, 0, 0.6671], ["Ni", "4d", 0, 0.2495, 0.75], ["Ni", "4e", 0.5, 0.2493, 0.0839], ["Ni", "8f", 0.2475, 0.25, 0.9177], ["Cu", "2b", 0.5, 0, 0.3341], ["Ge", "2b", 0.5, 0, 0.8351]], "relaxed_in": "r²SCAN", "starting_structure": "a calculated one from the Alexandria database"}, "ground_state": {"method": "r²SCAN", "program": "dft", "energy_above_hull_meV_per_atom": 47, "magnetic_order": "ferromagnetic"}, "notes_on_the_results": {"notes": ["The plasma frequency is 4.43 eV along b, 4.19 along a and 4.10 along c, with a root mean square of 4.24.", "The resistivity times λ is 7.97 × 10⁻¹⁶ Ω m² along b, 10.7 along c and 11.6 along a, with a harmonic mean of 9.82.", "The mean plasma frequency is 3.63 eV for the majority spin and 2.20 eV for the minority spin, which add in squares. In these sums the two spins have 0.15 and 0.89 states per eV and atom, with root-mean-square velocities of 5.98 and 1.50 × 10⁵ m/s. With one relaxation time, the current's spin polarisation is 46%, in favour of the majority spin."]}, "run_times": {"this_property": ["r²SCAN single point with band energies, 33 runs (16 atoms, 1,296 k-points, spin-polarised): from 2.1 min (bands at 160 k-points) to 9.4 min (bands at 266 k-points) on 16 vCPUs, summing to 2.3 h.", "BoltzTraP2, band interpolation and Boltzmann transport, 4 runs (16 atoms, 29 bands): from 13 s (93 irreducible k-points) to 36 s (1,379 irreducible k-points) on 4 vCPUs (Intel Xeon), summing to 91 s.", "BoltzTraP2, band interpolation and Boltzmann transport (16 atoms, 29 bands, 3,726 irreducible k-points): 56 s on 32 vCPUs (AMD EPYC).", "Together these used 38 vCPU-hours."]}}